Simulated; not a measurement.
{"property": "capture of carriers at a defect's level", "host": "wurtzite AlN", "formula": "AlN", "space_group": "P6_3mc", "defect": "Y on a site of Al next to Y on a site of Al", "symbol": "Y_Al–Y_Al", "level": "(+1/0)", "series": ["Capture at the levels of Y_Al–Y_Al in wurtzite AlN", "Capture at the (+1/0) level of Y_Al in wurtzite AlN, alone and with a neighbouring defect"], "method": "Every value is calculated by DFT, and not measured, in our plane-wave PAW DFT code. Each is under its method's name: the screened hybrid HSE06; DD-r²SCAN, which is r²SCAN with a share of 1/ε∞ = 0.236 of unscreened exact exchange; the middle-range hybrid HISS; or plain r²SCAN, whose gap is too narrow. The cell has 160 sites, on r²SCAN's lattice, with one mean-value k-point and smooth cutoffs centred on 480 eV (HSE06 and HISS) and 510 eV (DD-r²SCAN and r²SCAN). Each charge's start came from a search of many sites, shapes and spins in r²SCAN and HSE06, on an earlier build. HSE06 relaxed those starts. To find two states that a downhill path joins, one charge's structure is then given the other charge and relaxed. Each method relaxed both states at those spins, and followed each along the line through the minima, with closed shells kept unpolarised. Lower electronic states were searched for at both minima's structures, and not at the other points. The points take a looser SCF tolerance than the default, which moved a test's energy by under 0.2 meV. Where the carrier leaves its orbital on the defect, the difference of the two curves is extended as a straight line. Levels have Kumagai and Oba's correction (Phys. Rev. B 89, 195205), and count from that method's own band edges. The ions beyond the cell are added, as a second vibration that a point charge displaces, to the relaxation energies, Huang–Rhys factors, light, barriers and cross-sections. Cross-sections follow Alkauskas, Yan and Van de Walle (Phys. Rev. B 90, 075202), on each method's anharmonic curves. All take HSE06's electron–phonon coupling with the bands within 26 meV of the edge, uncorrected for the cell's charge, and a point charge's Sommerfeld factor at HSE06's harmonic mean mass. That analysis is by our own code. There is no spin–orbit coupling, dispersion term, vibrational entropy or narrowing of the gap by vibrations.", "lab_check": {"result": "This kind missed most of the marks that were set before it was compared with measurements. Only its levels passed. The figures are HSE06's, mostly for Si, Ge and GaN, and no gate oxide or silicon nitride was checked.", "levels": "Passed in HSE06 and DD-r²SCAN, and missed in the other two. 55 of 57 were found, and missed by 0.13 eV on average (10% of the gap), and by up to 0.67. DD-r²SCAN's missed by 0.13, HISS's by 0.18 and r²SCAN's by 0.28. Differences within a host missed by 0.14 eV, which is 90% of their mean size, though those over 0.2 eV had the right sign in 93% of pairs. The only three in oxides (Ga₂O₃ and ZnO) were all about 0.4 eV too shallow (34 to 71% of their depth). HSE06's gaps of GaN and AlN are 8% too narrow, and the other hybrids' 5 to 16% too wide. Oxides' gaps may be further off.", "relaxation_energies": "Missed. 20 were too large by 0.17 eV on average (53% of the measured mean), as an offset and not a factor, and the other hybrids' were larger still. In GaN about 0.07 eV of that comes from how the measured ones are defined. Changes within a host were good to 28%, and those over 0.1 eV had the right sign in 96% of pairs. Ten phonon energies were 37% too low, largely as they leave out the ions beyond the cell.", "light": "Missed. All 16 energies were too low, by 0.45 eV on average (17%; DD-r²SCAN's missed by 12% and HISS's by 11%) and by up to 1.3 in ZnO, though changes over 0.2 eV within a host all had the right sign. Ten widths in GaN were within 11% on average, but their order was unreliable.", "cross_sections": "Missed badly. 30 of 44 got a value. The 16 that release under three times their relaxation energy were off by a median factor of 10, and by up to 10⁵. The other 14 were off by a median factor of about 6,000, and by up to 10¹⁰ or more, nearly all too low, as were all 7 at attractive centres.", "barriers": "Missed. The cross-sections' own had a value for only 11, which missed by 0.02 eV on average, or as much as their size. Of the 16 classical barriers on the curves, 8 were under 0.1 eV, and the rest were 0.12 to 2.3 eV. So a high barrier or a small cross-section here doesn't show that the real capture is slow."}, "known_error": "A random sample, of 69 levels of 25 defects, was repeated in HSE06 in a cell about twice as large, at one k-point. In gaps over 2 eV the levels moved by 0.3% of the gap on average, the relaxation energies by 1.5% of their mean and the barriers by 5% of theirs. In narrower gaps those were 1.3%, 7% and 27%, the last mostly in a few cases. Cross-sections typically moved under twofold, but at worst by over 10⁵ (in Ge). By the later, fuller set of those repeats, about one in nine distances between the minima, and one in seven Huang–Rhys factors, moved by 10% or more. Searching 26 crossings in all coordinates changed their barriers by about 20% of their mean, and lowered 5 by over 0.1 eV. In a small cell, VASP's HSE06 repeated 172 sums of the two relaxation energies to 0.3% of their mean in the wider gaps, and to 0.5% in the narrower. In one more it ended in another electronic state, and was 55% higher. A barrier that rests on an extended curve is rough. Searching 61 defects again, with three times the random moves, found a lower state at 7 of their 183 stable charges (4%).", "definitions": "Q is the mass-weighted distance along the straight line from the higher charge's minimum (x = 0) to the lower's (x = 1). A charge's relaxation energy is its energy at the other's structure above its own minimum. Its phonon energy is from the cell's curvature along Q about that minimum, and its Huang–Rhys factor counts the phonons in its relaxation. A barrier on the curves is the least classical energy at which the two states meet, with the carrier at its band's edge. Tunnelling or a crossing off the line can make a real activation energy far lower, and a repulsive centre's field adds to it. Marcus's is (released − λ)²/4λ, for the mean relaxation energy λ, where the two are within twofold. A capture is inverted if it releases more than the final charge's relaxation energy. Light's energies are vertical ones, between the level and that band's edge. They're given where they lie in the gap and both charges keep the carrier on the defect, and don't show that it glows. A width is at half height, for a Gaussian. It takes one vibration along the line for all those in the cell, and so is narrower than they would give wherever soft and stiff ones both take part. A cross-section is for direct capture by many phonons alone, into one final structure, and is the coefficient over √(3kT/m), with the density-of-states mass. It leaves out capture through excited or hydrogen-like states, other vibrations, Auger capture and light, so a real one can be far larger. The carrier is taken to be in its band, though many oxides trap holes by themselves. A host's atom between the sites, with an empty site beside it, has sometimes just swung aside by about 1 Å, with its bonds whole. A small v is a vacancy.", "notes_with_values_in_HSE06_unless_they_name_another_method": ["Some of these results are doubtful; see the notes after them."], "band_gap_eV": {"HSE06": 5.59, "DD-r²SCAN": 6.65, "HISS": 6.62, "r²SCAN": 4.91}, "level_above_valence_band_eV": {"HSE06": 0.19, "DD-r²SCAN": 0.69, "HISS": 0.56, "r²SCAN": -0.13}, "distance_between_the_minima_u½Å": {"HSE06": 1.79, "DD-r²SCAN": 1.77, "HISS": 1.76, "r²SCAN": 1.64}, "longest_move_of_an_atom_Å": {"HSE06": 0.15, "DD-r²SCAN": 0.15, "HISS": 0.14, "r²SCAN": 0.12}, "part_of_each_relaxation_energy_from_ions_beyond_the_cell_eV": 0.2, "states": [{"charge": 1, "net_spin_μB": 1, "structure_in_HSE06": "One Y lies on a 4-fold site of Al, with 5 N at 2.15 to 3.02 Å. One Y lies on a 4-fold site of Al, with 5 N at 2.12 to 2.69 Å. Those two atoms are 3.32 Å apart.", "relaxation_is_a_rough_one_from_an_extended_curve_in": "r²SCAN", "relaxation_energy_eV": {"HSE06": 0.58, "DD-r²SCAN": 0.74, "HISS": 0.85, "r²SCAN": 0.34}, "phonon_energy_meV": {"HSE06": 35, "DD-r²SCAN": 40, "HISS": 42, "r²SCAN": 26}, "Huang_Rhys_factor": {"HSE06": 12.0, "DD-r²SCAN": 15.0, "HISS": 17.0, "r²SCAN": 7.2}}, {"charge": 0, "net_spin_μB": 0, "structure_in_HSE06": "One Y lies on a 4-fold site of Al, with 5 N at 2.15 to 3.08 Å. One Y lies on a 4-fold site of Al, with 5 N at 2.14 to 2.78 Å. Those two atoms are 3.27 Å apart.", "relaxation_energy_eV": {"HSE06": 0.77, "DD-r²SCAN": 0.87, "HISS": 0.92, "r²SCAN": 0.5}, "phonon_energy_meV": {"HSE06": 39, "DD-r²SCAN": 43, "HISS": 45, "r²SCAN": 30}, "Huang_Rhys_factor": {"HSE06": 16.0, "DD-r²SCAN": 17.0, "HISS": 18.0, "r²SCAN": 11.0}}], "electron_capture": {"reaction": "Y_Al–Y_Al(+1) + e⁻ → Y_Al–Y_Al(0)", "centre": "attractive", "energy_released_eV": {"HSE06": 5.4, "DD-r²SCAN": 5.96, "HISS": 6.05, "r²SCAN": 5.04}, "barrier_on_the_curves_eV": {"HSE06": "over 2.5", "DD-r²SCAN": "over 2.5", "HISS": "over 2.5", "r²SCAN": "over 2.5"}, "Marcus's_barrier_eV": {"HSE06": "over 2.5", "DD-r²SCAN": "over 2.5", "HISS": "over 2.5", "r²SCAN": "over 2.5"}, "emitted_light_eV": {"HSE06": 4.63, "DD-r²SCAN": 5.1, "HISS": 5.13, "r²SCAN": 4.54}, "its_width_at_0_K_eV": {"HSE06": 0.5, "DD-r²SCAN": 0.53, "HISS": 0.55, "r²SCAN": 0.43}, "doubts_on_the_cross_section": "In HSE06 the capture releases over three times its relaxation energy, where one vibration gives far too little, and other routes usually take over. An attractive centre often captures much faster through its hydrogen-like states.", "direct_multiphonon_cross_section_at_300_K_cm²": {"HSE06": "under 1e-24", "DD-r²SCAN": "under 1e-24", "HISS": "under 1e-24", "r²SCAN": "under 1e-24"}, "in_HSE06": {"coupling_eV_per_u½Å": 0.0077, "coupling_taken_at": "Y_Al–Y_Al(+1)", "Sommerfeld_factor_at_300_K": 11.0}}, "hole_capture": {"reaction": "Y_Al–Y_Al(0) + h⁺ → Y_Al–Y_Al(+1)", "centre": "neutral", "energy_released_eV": {"HSE06": 0.19, "DD-r²SCAN": 0.69, "HISS": 0.56, "r²SCAN": -0.13}, "barrier_rests_on_an_extended_curve_in": "DD-r²SCAN", "barrier_on_the_curves_eV": {"HSE06": 0.09, "DD-r²SCAN": 0.0, "HISS": 0.03}, "Marcus's_barrier_eV": {"HSE06": 0.09, "DD-r²SCAN": 0.0, "HISS": 0.03, "r²SCAN": 0.18}, "absorbed_light_that_frees_the_carrier_eV": {"HSE06": 0.96, "DD-r²SCAN": 1.55, "HISS": 1.49, "r²SCAN": 0.37}, "doubts_on_the_cross_section": "With the coupling at Y_Al–Y_Al(0) instead, HSE06 gives 3.3e-16 cm², though that coupling may be another orbital's.", "direct_multiphonon_cross_section_at_300_K_cm²": {"HSE06": 3e-17, "DD-r²SCAN": 5e-16, "HISS": 2.1e-16, "r²SCAN": 2.5e-19}, "its_range_among_the_hybrids_in_decades": 1.2, "in_HSE06": {"coupling_eV_per_u½Å": 0.0077, "coupling_taken_at": "Y_Al–Y_Al(+1)", "Sommerfeld_factor_at_300_K": 1.0, "coefficient_at_300_K_cm³_per_s": 2.8e-10, "cross_section_cm²": {"150 K": 2.1e-17, "450 K": 3.8e-17}, "its_activation_energy_near_300_K_eV": 0.02}}, "agreement_between_methods": {"the_level_lies": {"in the gap's lower half": "HSE06, DD-r²SCAN and HISS", "outside the gap": "r²SCAN"}, "the_lower_barrier_on_the_curves_is": {"the hole's": "HSE06, DD-r²SCAN, HISS and r²SCAN"}, "the_electron's_capture_is": {"inverted": "HSE06, DD-r²SCAN, HISS and r²SCAN"}, "the_hole's_capture_is": {"not inverted": "HSE06, DD-r²SCAN, HISS and r²SCAN"}, "range_of_λ_among_the_hybrids_as_percent_of_its_mean": 27}, "atoms_in_HSE06": {"orbital_that_takes_the_carrier": "By Löwdin's projections at x = 0.5 and one k-point, which can make like atoms differ, it has 50% on N7 (mostly p), 8% on Y2 (mostly d), 7% on N1 (mostly p), 7% on N10 (mostly p) and 6% on N9 (mostly p), and 5% on the half of the atoms that is furthest from the defect.", "bonds_and_near_distances_that_change_most_Å_from_+1_to_0": ["Al1–N7 1.969 → 1.863", "N8–Y2 2.694 → 2.776", "Al2–N7 1.923 → 1.850", "N7–Al3 1.907 → 1.846", "N5–Y1 3.019 → 3.076", "N7–Y2 2.187 → 2.142"], "columns": "atom | place at x = 0, in Å from the defect's middle | move to x = 1, in Å | moments at x = 0 and 1, in μB | Bader charges likewise", "nearest_atoms": ["Y1 | 0.04 0.97 1.34 | -0.01 0.03 0.03 | 0.00 0.00 | 1.99 1.98", "Y2 | -0.04 -0.97 -1.34 | 0.07 0.06 0.07 | 0.08 0.00 | 1.99 1.98", "N1 | 1.83 -1.88 -1.78 | 0.02 -0.03 -0.02 | 0.04 0.00 | -2.30 -2.35", "N2 | 1.83 1.99 0.70 | 0.00 0.00 -0.01 | 0.00 0.00 | -2.35 -2.35", "N3 | -1.75 1.99 0.71 | -0.01 0.00 -0.01 | 0.00 0.00 | -2.35 -2.35", "N4 | 0.02 -1.12 0.82 | 0.01 0.03 0.07 | 0.00 0.00 | -2.21 -2.21", "N5 | 0.04 1.17 -1.67 | -0.01 0.06 -0.03 | 0.01 0.00 | -2.33 -2.36", "N6 | 0.03 0.94 3.53 | 0.00 0.00 0.02 | 0.00 0.00 | -2.36 -2.36", "N7 | -1.92 -1.97 -1.83 | 0.13 0.06 0.04 | 0.58 0.00 | -1.83 -2.35", "N8 | 0.02 -0.85 -4.04 | 0.01 0.01 -0.02 | 0.01 0.00 | -2.46 -2.47", "Al1 | -1.61 -1.80 -3.77 | 0.01 0.00 0.12 | 0.02 0.00 | 2.48 2.48", "Al2 | -1.58 -3.70 -1.05 | -0.01 0.08 -0.05 | 0.02 0.00 | 2.48 2.48", "Al3 | -3.22 -0.81 -1.06 | 0.07 -0.06 -0.05 | 0.02 0.00 | 2.48 2.48", "N9 | -3.13 -4.47 -1.69 | 0.00 -0.02 0.01 | 0.06 0.00 | -2.44 -2.48", "N10 | -4.67 -1.76 -1.70 | -0.01 0.01 0.01 | 0.07 0.00 | -2.43 -2.48"]}, "curves_in_HSE06": {"columns": "x | Q in u½Å | the cell's energy in eV above its own minimum, of Y_Al–Y_Al(+1) | of Y_Al–Y_Al(0). Brackets mark a point that the curve leaves out, as one charge's electrons are changing their state there or before it, and a dash one that wasn't obtained.", "points": ["-2.32 | -4.16 | 2.588 | 5.641", "-1.69 | -3.03 | 1.393 | 3.827", "-1.11 | -1.98 | 0.599 | 2.413", "-0.55 | -0.99 | 0.148 | 1.343", "0.00 | 0.00 | 0.000 | 0.573", "0.25 | 0.45 | 0.029 | 0.326", "0.50 | 0.90 | 0.113 | 0.146", "0.75 | 1.34 | 0.239 | 0.037", "1.00 | 1.79 | (0.379) | 0.000", "1.49 | 2.67 | (0.582) | 0.144", "1.99 | 3.57 | – | 0.606", "2.50 | 4.48 | – | 1.405", "3.03 | 5.43 | – | 2.604"]}, "host_crystal": {"primitive_cell_Å": ["3.1071 0.0000 0.0000", "-1.5536 2.6908 0.0000", "0.0000 0.0000 4.9789"], "supercell_matrix": [[-4, 0, 0], [1, -2, 2], [2, 5, 0]], "nearest_image_Å": 12.4, "means_over_directions_in_r²SCAN": {"optical_permittivity": 4.24, "static_permittivity": 8.23, "mean_longitudinal_optical_phonon_meV": 113}, "masses_of_one_band_and_valley_in_HSE06": {"electron": {"density_of_states": 0.3, "harmonic_mean": 0.3}, "hole": {"density_of_states": 1.6, "harmonic_mean": 0.64}}}, "notes_on_the_results": {"notes_with_values_in_HSE06_unless_they_name_another_method": ["In the search for starts this pair at +1 and 0 lay above its separated parts at every Fermi level, so there it isn't bound, and would last only while they can't move.", "In HSE06 and DD-r²SCAN the carrier changes its orbital on the defect between the minima. The curves keep to one orbital, so barriers beyond that change are less sure.", "In r²SCAN the level lies outside the gap, so one of the two charges would give up its carrier to a band."]}, "run_times": ["HSE06 relaxation and search for lower electronic states in our DFT code, 3 runs (160 atoms): 17 to 27 s each on one H100.", "HSE06 in our DFT code: both charges' relaxations, the points of both curves, and the searches for lower electronic states (160 atoms): 123 s on one H100.", "HSE06 relaxation of the perfect supercell, and band edges in the primitive cell, in our DFT code (160 atoms): 16 s on one H200.", "HSE06 electron–phonon couplings with the band edges in our DFT code (160 atoms): 83 s on one H100.", "DD-r²SCAN in our DFT code: both charges' relaxations, the points of both curves, and the searches for lower electronic states (160 atoms): 141 s on one H100.", "DD-r²SCAN relaxation of the perfect supercell, and band edges in the primitive cell, in our DFT code (160 atoms): 17 s on one H200.", "HISS in our DFT code: both charges' relaxations, the points of both curves, and the searches for lower electronic states (160 atoms): 184 s on one H100.", "HISS relaxation of the perfect supercell, and band edges in the primitive cell, in our DFT code (160 atoms): 34 s on one H200.", "r²SCAN in our DFT code: both charges' relaxations, the points of both curves, and the searches for lower electronic states (160 atoms): 558 s on 32 vCPUs (AMD EPYC 9755).", "r²SCAN relaxation of the perfect supercell, and band edges in the primitive cell, in our DFT code (160 atoms): 12 s on one H200."]}